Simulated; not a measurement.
{"material": "amorphous SiO₂/largely crystalline HfO₂ with an oxide layer of 75% Hg and 25% Ta", "family": "dipole layers between amorphous silica and largely crystalline hafnia", "design": {"dopant": "Hg", "codopant": "Ta", "share": 25}, "added_cations_1e14_per_cm2": {"Hg": 5.44, "Ta": 1.81}, "method": "Learned potentials made this structure. NEP89 quenched the two films, and PET-MAD relaxed them, and then, with every mass set to 25 u, melted the middle of the stack at 5000 K, held it at 3200 K for 4.5 ps, cooled it to 1400 K in 9 ps and then to 100 K, and relaxed it. r²SCAN at 500 eV (PAW, Γ point, dipole correction) then relaxed it for up to 12 steps, towards 0.12 eV/Å. Atoms tagged 0 stayed where the potentials put them, and those tagged 2 moved as one body. The undoped stacks' and crystalline oxides' values were calculated beforehand in the DFT code, with the same PAW files. A threshold shift is the vacuum step of a blank, which is the same stack with a layer of HfO₂, less this stack's.", "check_against_measurements": "This method missed its check: for six elements, differences between mean shifts were 0.32 V off, where 0.25 was allowed and predicting no change gives 0.44. That supports a large change's direction, and not its size. The other quantities are unchecked. No measured shift was compared for Hg.", "limits": "There is no silicon channel, gate metal or fixed charge, and the layer was put at the interface by hand. The potentials have no explicit long-range electrostatics. PET-MAD's energies favour large dipoles more than r²SCAN's do, so it probably exaggerates differences between layers. The slab's free faces can set its gap. The melt's height is fixed by an assumed volume for each oxide, which the added thickness mostly repeats.", "note": "This is one small glass. Its step scatters from glass to glass by 0.6 to 1.2 V, depending on the layer, so only the mean of many is a prediction. A state's shares are as the DFT code divides it among the atoms, and another division would give other shares.", "zero_of_the_shifts": "The blank only adds HfO₂ to HfO₂, which should shift nothing, yet its vacuum step lies 0.26 ± 0.05 V from that of the stack with no layer, for an unknown cause. So the zero of these shifts is unsure by about that much, and those from the blank were mostly more negative than the measured ones.", "r2SCAN": {"vacuum_step_hafnia_less_silica_eV": -0.307, "slab_gap_eV": 1.962, "highest_filled_state_shares": {"O": 0.94, "Si": 0.0, "Hf": 0.06, "Hg": 0.0, "Ta": 0.0}, "lowest_empty_state_shares": {"O": 0.54, "Si": 0.01, "Hf": 0.02, "Hg": 0.42, "Ta": 0.01}, "threshold_shift_V": -1.353, "largest_force_left_eV_per_angstrom": 0.091, "dopants": {"Hg": {"effective_coordination_number": 2.4, "oxygen_bond_angstrom": 2.084, "share_of_its_oxygens_on_Si": 0.27, "share_of_its_oxygens_on_Hf": 0.55}, "Ta": {"effective_coordination_number": 5.13, "oxygen_bond_angstrom": 1.946, "share_of_its_oxygens_on_Si": 0.2, "share_of_its_oxygens_on_Hf": 0.6}}, "Si_O_Si_bridges": 45, "oxygens_on_one_Si": 6, "O_O_bonds": 0}, "structure_from_the_learned_potentials": {"cell_angstrom": [10.5, 10.5, 29.0], "elements": "O O O O O O Si O O O O Si O Si O O O O O O Si Si O O O Si O O Si Si O O Si O O O Si Si O O O Si O Si O Si O O O O O Si Si Si O O Si Si O Si O Si O Si O O O Si O O O Si O Hf Hf O O Hf O Hf Hf O O Hf O O Hf O O O O O Hf Hf Hf O O O O O O Hf O Hf O O O Hf O Hf O Hf Hf Hf O O Hf O O O O O O Hf O O O O O O O O Hf O O O Hf Hf O O Hf Hf O O O O O O Hg O O O O Hg Hg O O Ta Hg Ta Hg O Hg", "tags": "0111001010010010101010111001010000101100101101000110011100100100110111011222112211222222211111112221222212221112211111212111122211211221212221111111111111111111111", "positions_angstrom": [[5.513, 0.102, 5.465], [9.914, 0.622, 9.891], [0.137, 6.328, 12.227], [6.18, 7.166, 10.329], [1.048, 9.253, 6.228], [4.401, 6.578, 8.353], [4.318, 3.55, 9.56], [0.268, 1.223, 5.423], [3.002, 1.565, 12.963], [9.171, 1.807, 7.41], [7.974, 6.078, 5.295], [4.491, 2.109, 13.34], [6.774, 4.021, 6.274], [9.333, 6.546, 8.037], [7.271, 2.834, 10.76], [2.059, 8.61, 8.542], [9.639, 7.826, 14.04], [5.366, 3.629, 8.355], [9.208, 6.278, 9.633], [2.837, 3.448, 8.915], [5.08, 7.73, 9.294], [8.251, 4.642, 6.074], [4.451, 4.787, 10.604], [9.902, 8.985, 11.632], [5.737, 1.397, 12.471], [6.03, 10.327, 8.479], [4.247, 4.987, 6.311], [6.412, 0.371, 9.977], [10.263, 1.562, 8.562], [2.453, 8.755, 10.077], [8.074, 7.434, 7.482], [4.642, 2.486, 6.056], [9.298, 1.867, 5.789], [9.106, 3.44, 5.352], [1.577, 2.939, 11.36], [2.879, 0.58, 5.964], [6.107, 1.731, 10.871], [1.562, 6.113, 11.497], [4.71, 0.629, 7.938], [7.489, 8.835, 5.368], [0.412, 0.854, 12.42], [4.408, 0.924, 6.348], [1.94, 7.564, 10.984], [1.474, 2.085, 12.745], [7.22, 0.104, 7.425], [4.324, 5.062, 12.204], [5.75, 8.758, 8.241], [9.016, 5.047, 7.463], [2.831, 7.26, 6.407], [4.568, 3.719, 13.065], [1.72, 10.067, 10.649], [1.318, 0.357, 6.344], [1.547, 7.996, 7.134], [1.508, 3.61, 9.886], [2.788, 5.584, 12.447], [1.36, 5.181, 10.192], [7.268, 7.373, 6.049], [4.265, 6.544, 6.731], [6.129, 8.724, 12.58], [5.257, 3.793, 6.742], [1.049, 0.831, 7.881], [6.472, 7.288, 11.934], [5.643, 7.14, 6.088], [7.098, 10.354, 5.813], [4.635, 2.217, 10.388], [4.062, 8.668, 10.158], [0.276, 7.023, 7.417], [0.191, 10.356, 11.131], [5.472, 6.157, 12.606], [0.209, 3.029, 9.12], [8.124, 0.929, 5.151], [9.58, 7.55, 12.448], [0.724, 7.36, 17.744], [0.444, 1.881, 23.418], [0.445, 7.136, 23.416], [5.697, 3.034, 23.84], [2.015, 7.965, 14.913], [3.831, 1.058, 19.713], [9.198, 8.285, 23.841], [9.195, 9.721, 22.312], [0.505, 0.853, 19.811], [9.116, 9.973, 20.208], [2.189, 8.283, 23.842], [7.444, 7.137, 23.421], [7.444, 0.631, 21.832], [3.944, 0.631, 21.829], [2.195, 4.47, 22.319], [5.695, 8.285, 23.849], [9.195, 5.843, 23.79], [4.303, 5.002, 18.145], [5.724, 7.642, 16.23], [2.158, 0.22, 15.649], [5.796, 8.68, 18.28], [2.113, 8.742, 18.59], [7.352, 0.878, 19.678], [2.101, 7.247, 19.915], [7.448, 3.358, 22.025], [3.944, 5.883, 21.834], [0.448, 5.874, 21.837], [7.567, 10.032, 18.161], [0.446, 3.348, 22.027], [3.944, 7.134, 23.421], [5.692, 0.593, 23.786], [2.193, 9.718, 22.311], [0.902, 2.853, 14.066], [0.444, 8.598, 22.018], [2.197, 5.841, 23.791], [5.696, 4.474, 22.315], [9.403, 7.168, 19.763], [5.657, 3.611, 18.603], [0.539, 5.354, 15.382], [5.694, 9.722, 22.317], [9.198, 4.472, 22.318], [7.504, 6.173, 19.708], [7.525, 7.563, 18.161], [9.242, 4.665, 20.104], [0.394, 7.299, 15.658], [5.616, 10.035, 19.917], [2.192, 3.03, 23.847], [5.733, 7.274, 19.829], [3.945, 3.356, 22.03], [9.295, 1.953, 19.566], [2.23, 4.801, 20.205], [3.931, 6.16, 19.675], [2.076, 1.994, 19.744], [9.193, 0.591, 23.785], [3.945, 8.605, 22.032], [0.444, 0.624, 21.833], [2.34, 2.762, 16.419], [7.261, 2.266, 18.027], [7.443, 5.884, 21.837], [2.191, 9.947, 20.254], [9.235, 8.747, 18.506], [9.195, 3.033, 23.844], [5.693, 5.843, 23.789], [4.69, 1.777, 14.908], [7.445, 1.887, 23.414], [0.598, 5.815, 19.584], [7.444, 8.605, 22.03], [2.193, 0.588, 23.783], [3.944, 1.883, 23.415], [9.023, 3.506, 18.328], [9.465, 8.668, 16.399], [3.893, 7.865, 18.198], [5.757, 4.781, 20.249], [0.3, 4.484, 17.917], [3.207, 10.464, 18.068], [5.66, 2.096, 20.053], [0.126, 0.258, 15.23], [8.622, 0.665, 14.596], [0.42, 10.008, 18.295], [7.418, 4.783, 18.201], [5.219, 10.354, 16.655], [7.615, 8.036, 15.587], [8.192, 4.552, 10.127], [8.068, 6.983, 12.135], [9.74, 2.634, 16.515], [3.619, 1.087, 16.469], [7.098, 0.889, 16.156], [0.764, 3.569, 15.951], [3.927, 7.845, 15.396], [4.327, 2.178, 17.937], [7.439, 9.998, 13.416]]}, "structure_after_r2SCAN": {"cell_angstrom": [10.5, 10.5, 29.0], "elements": "O O O O O O Si O O O O Si O Si O O O O O O Si Si O O O Si O O Si Si O O Si O O O Si Si O O O Si O Si O Si O O O O O Si Si Si O O Si Si O Si O Si O Si O O O Si O O O Si O Hf Hf O O Hf O Hf Hf O O Hf O O Hf O O O O O Hf Hf Hf O O O O O O Hf O Hf O O O Hf O Hf O Hf Hf Hf O O Hf O O O O O O Hf O O O O O O O O Hf O O O Hf Hf O O Hf Hf O O O O O O Hg O O O O Hg Hg O O Ta Hg Ta Hg O Hg", "tags": "0111001010010010101010111001010000101100101101000110011100100100110111011222112211222222211111112221222212221112211111212111122211211221212221111111111111111111111", "positions_angstrom": [[5.513, 0.102, 5.465], [9.899, 0.621, 9.868], [0.116, 6.293, 12.136], [6.179, 7.131, 10.294], [1.048, 9.253, 6.228], [4.401, 6.578, 8.353], [4.314, 3.547, 9.554], [0.268, 1.223, 5.423], [3.025, 1.546, 12.852], [9.171, 1.807, 7.41], [7.974, 6.078, 5.295], [4.497, 2.099, 13.266], [6.774, 4.021, 6.274], [9.333, 6.546, 8.037], [7.287, 2.833, 10.69], [2.059, 8.61, 8.542], [9.675, 7.848, 13.912], [5.366, 3.629, 8.355], [9.206, 6.286, 9.629], [2.837, 3.448, 8.915], [5.08, 7.729, 9.288], [8.251, 4.642, 6.074], [4.459, 4.785, 10.586], [9.902, 8.96, 11.515], [5.764, 1.414, 12.422], [6.03, 10.327, 8.479], [4.247, 4.987, 6.311], [6.428, 0.366, 9.965], [10.263, 1.562, 8.562], [2.465, 8.762, 10.074], [8.074, 7.434, 7.482], [4.642, 2.486, 6.056], [9.298, 1.867, 5.789], [9.106, 3.44, 5.352], [1.572, 2.94, 11.31], [2.879, 0.58, 5.964], [6.122, 1.737, 10.835], [1.564, 6.111, 11.454], [4.71, 0.629, 7.938], [7.489, 8.835, 5.368], [0.418, 0.838, 12.368], [4.408, 0.924, 6.348], [1.946, 7.575, 10.982], [1.489, 2.066, 12.682], [7.22, 0.104, 7.425], [4.318, 5.062, 12.183], [5.75, 8.758, 8.241], [9.016, 5.047, 7.463], [2.831, 7.26, 6.407], [4.565, 3.716, 13.031], [1.73, 10.082, 10.613], [1.318, 0.357, 6.344], [1.547, 7.996, 7.134], [1.501, 3.621, 9.855], [2.781, 5.576, 12.408], [1.374, 5.198, 10.133], [7.268, 7.373, 6.049], [4.265, 6.544, 6.731], [6.136, 8.722, 12.504], [5.257, 3.793, 6.742], [1.049, 0.831, 7.881], [6.469, 7.274, 11.896], [5.643, 7.14, 6.088], [7.098, 10.354, 5.813], [4.642, 2.208, 10.362], [4.073, 8.668, 10.156], [0.276, 7.023, 7.417], [0.197, 10.346, 11.089], [5.467, 6.156, 12.58], [0.202, 3.039, 9.091], [8.124, 0.929, 5.151], [9.582, 7.535, 12.345], [0.734, 7.316, 17.563], [0.463, 1.82, 23.22], [0.464, 7.075, 23.218], [5.716, 2.973, 23.642], [2.06, 7.956, 14.796], [3.859, 0.999, 19.542], [9.217, 8.224, 23.643], [9.214, 9.66, 22.114], [0.533, 0.801, 19.626], [9.141, 9.926, 20.014], [2.209, 8.222, 23.644], [7.463, 7.076, 23.223], [7.463, 0.57, 21.634], [3.963, 0.57, 21.631], [2.214, 4.409, 22.121], [5.714, 8.224, 23.651], [9.214, 5.782, 23.592], [4.329, 4.947, 17.938], [5.761, 7.55, 16.069], [2.124, 0.24, 15.465], [5.808, 8.609, 18.119], [2.127, 8.679, 18.401], [7.368, 0.83, 19.488], [2.112, 7.2, 19.732], [7.467, 3.297, 21.827], [3.964, 5.822, 21.636], [0.467, 5.813, 21.639], [7.576, 9.971, 17.984], [0.465, 3.287, 21.829], [3.963, 7.073, 23.223], [5.711, 0.532, 23.588], [2.213, 9.658, 22.113], [0.925, 2.86, 13.966], [0.464, 8.537, 21.82], [2.216, 5.78, 23.593], [5.715, 4.413, 22.117], [9.422, 7.117, 19.59], [5.679, 3.561, 18.404], [0.569, 5.353, 15.216], [5.713, 9.661, 22.119], [9.217, 4.411, 22.12], [7.522, 6.108, 19.522], [7.55, 7.502, 17.993], [9.246, 4.608, 19.907], [0.43, 7.288, 15.502], [5.622, 9.984, 19.724], [2.212, 2.969, 23.649], [5.745, 7.215, 19.646], [3.964, 3.296, 21.832], [9.319, 1.899, 19.374], [2.245, 4.749, 19.996], [3.944, 6.093, 19.475], [2.103, 1.933, 19.552], [9.213, 0.53, 23.587], [3.965, 8.544, 21.834], [0.463, 0.563, 21.635], [2.356, 2.738, 16.292], [7.284, 2.207, 17.836], [7.463, 5.823, 21.639], [2.211, 9.889, 20.052], [9.252, 8.701, 18.35], [9.214, 2.972, 23.646], [5.712, 5.782, 23.591], [4.711, 1.752, 14.82], [7.464, 1.826, 23.216], [0.615, 5.769, 19.422], [7.463, 8.544, 21.832], [2.212, 0.528, 23.585], [3.963, 1.822, 23.217], [9.022, 3.446, 18.144], [9.466, 8.637, 16.239], [3.904, 7.797, 18.004], [5.774, 4.724, 20.045], [0.314, 4.448, 17.742], [3.213, 10.403, 17.877], [5.687, 2.047, 19.869], [0.087, 0.266, 15.142], [8.625, 0.703, 14.446], [0.439, 9.96, 18.096], [7.437, 4.733, 17.997], [5.209, 10.282, 16.493], [7.636, 7.987, 15.483], [8.198, 4.56, 10.116], [8.062, 6.965, 12.078], [9.767, 2.602, 16.346], [3.591, 1.051, 16.323], [7.044, 0.767, 15.959], [0.789, 3.585, 15.865], [3.972, 7.807, 15.246], [4.342, 2.118, 17.77], [7.481, 9.989, 13.294]]}, "run_times": ["melt and quench of 2 cells with the learned potential PET-MAD, 64 runs (163 atoms): 2,090 to 4,747 s each on 4 vCPUs (AMD EPYC, Intel Xeon).", "r²SCAN relaxation, 121 runs (163 atoms): 178 to 1,068 s each on 16 vCPUs (AMD EPYC, Intel Xeon).", "HSE06 single point, 3 runs (163 atoms): 569 to 988 s each on 16 vCPUs (AMD EPYC, Intel Xeon)."]}